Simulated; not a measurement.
{"formula": "Tl3Sc2PaS6", "space_group": "C2/m", "property": "orbital make-up of the electronic states", "method": {"name": "r²SCAN+rVV10, with Löwdin's projections of the states", "program": "our DFT code", "known_error": "In our tests on 61 crystals, our DFT code and VASP agreed within 0.05 eV on a centre and 1 point on a share nine times in ten, but another choice of orbitals often changes a share by 10 to 60% of itself, and typically moves a centre by 0.1 eV, or by 0.3 for an early metal's d and 0.7 for a metal's p."}, "notes": ["Our DFT code projects the states on free atoms' orbitals, made orthogonal by Löwdin's method, and our own script averages over energy, so counts and shares are approximate.", "A shell's centre is the mean energy of the middle 80% of its filled states, over all its element's atoms, and its marks are the means around their 10% and 90% points. Its count includes its share of the bonds, so a formally empty shell has one too.", "In reality the 5f states of Pa are much changed by spin–orbit coupling and by correlation, which are left out, so their figures are only a rough guide.", "Densities of states are of both spins, and are converged to about 5%, except beside narrow peaks and in dips. Those at the Fermi level are averaged over about 0.1 eV, so beside a steep edge they take in its tail.", "The rest of the states lies in shells that aren't named, such as most elements' outer s, or in no orbital, as between the atoms. Most metals' empty p shells aren't projected on, so their neighbours' counts and shares take in part of that weight.", "The d shells of Sc and Pa are wide enough to take in part of the neighbours' states, so their weight in the filled states and at the Fermi level can be too high.", "These states are calculated without spin–orbit coupling, which would split Tl 6p.", "The remaining notes are on the crystal's structure and ground state.", "Few compounds of Pa have been made, so a missing competing phase is likelier than usual.", "A partly filled 5f shell has several states in r²SCAN, and a calculation can end in one that is up to 0.1 eV per atom above the lowest, with another gap and another ranking of the magnetic orders.", "r²SCAN puts the filled 5f levels of protactinium too high and the empty ones too low, which can close a gap, and then makes its magnetic order unreliable.", "r²SCAN+rVV10 can give a metal moments that are too large, or that the real one lacks, and can choose the wrong order."], "caution": "The crystal's structure or ground state is in some doubt; see the notes after the results.", "structure": {"cell": {"a": 6.598, "b": 11.428, "c": 8.215, "beta": 105.7}, "sites": [["Tl", "2a", 0, 0, 0], ["Tl", "4g", 0, 0.3339, 0], ["Sc", "4h", 0, 0.1667, 0.5], ["Pa", "2d", 0, 0.5, 0.5], ["S", "4i", 0.2149, 0, 0.6832], ["S", "8j", 0.2352, 0.3267, 0.6836]], "relaxed_in": "r²SCAN+rVV10", "starting_structure": "a calculated one from the Alexandria database"}, "values": {"filled_shells": {"Tl 6s": {"electrons_per_atom": 1.8, "centre_eV": -6.11, "lower_mark_eV": -7.8, "upper_mark_eV": -3.3}, "Tl 6p": {"electrons_per_atom": 1.0, "centre_eV": null, "lower_mark_eV": null, "upper_mark_eV": -0.1}, "Sc 3d": {"electrons_per_atom": 1.6, "centre_eV": null, "lower_mark_eV": null, "upper_mark_eV": -2.6}, "Pa 6d": {"electrons_per_atom": 2.5, "centre_eV": null, "lower_mark_eV": null, "upper_mark_eV": -3.5}, "Pa 5f": {"electrons_per_atom": 1.8, "centre_eV": -1.58, "lower_mark_eV": -4.2, "upper_mark_eV": -0.2}, "S 3p": {"electrons_per_atom": 4.6, "centre_eV": -4.04, "lower_mark_eV": -5.7, "upper_mark_eV": -2.8}}, "states_at_the_fermi_level_per_eV_per_atom": 0.36, "mean_states_per_eV_per_atom_in_ranges_from_the_fermi_level": {"−1.5 to 0 eV": 0.11, "−0.3 to 0 eV": 0.51, "0 to 0.3 eV": 0.59, "0 to 1.5 eV": 1.12}, "shares_at_the_fermi_level_percent": {"Tl 6p": 52, "Sc 3d": 14, "Pa 5f": 14, "S 3p": 8, "Pa 6d": 3, "Tl 6s": 2, "the rest": 7}, "states_at_the_fermi_level_per_eV_per_atom_of_its_element": {"Tl 6s": 0.024, "Tl 6p": 0.75, "Sc 3d": 0.31, "Pa 6d": 0.13, "Pa 5f": 0.59, "S 3p": 0.055}}, "ground_state": {"method": "r²SCAN+rVV10", "program": "our DFT code", "energy_above_hull_meV_per_atom": 63, "magnetic_order": "ferromagnetic", "kind_of_order_is_decided_in_this_method": false}, "notes_on_the_results": {"notes": ["Part of Tl 6p lies far down, among the s bands, which pull its lower mark down to −12.8 eV, and can pull its centre too, which comes out at −5.08 eV, so neither is given as a value.", "Part of Sc 3d lies far down, among the s bands, which pull its lower mark down to −10.6 eV, and can pull its centre too, which comes out at −4.39 eV, so neither is given as a value.", "Part of Pa 6d lies far down, among the s bands, which pull its lower mark down to −14.0 eV, and can pull its centre too, which comes out at −6.33 eV, so neither is given as a value.", "Energies are from the Fermi level, and states are counted down to −12 eV, or −17 for Tl 6s, Tl 6p, Sc 3d, Pa 6d and S 3p. A shell may have gaps between its marks, so its centre is a mean and needn't be a level. Weight in a distant band can pull a mark far out, and the centre too.", "Within 1.5 eV of the Fermi level the density of states, per eV and atom and averaged over about 0.1 eV, is highest (1.97) at +1.25 eV. Unaveraged, it is under 0.002, as in a gap or a very light band, from about −2.08 to −0.48 eV.", "The remaining notes are on the crystal's structure and ground state.", "The ground state's moments on protactinium are the spins alone, without the orbital moments that spin–orbit coupling brings. The real moments on protactinium, and their order, may be quite different, or they may vanish.", "The magnetic order is undecided, since the lowest states are too close to rank with confidence.", "Spin–orbit coupling takes the ground state's density of states at the Fermi level from 0.36 to 0.64 per eV per atom. So large a change may come from a sharp peak, and is then unreliable."]}, "run_times": {"this_property": ["Our DFT code, r²SCAN+rVV10 single point with density of states, 2 runs (12 atoms, 1,296-point k-mesh for the density of states, spin-polarised): 5.1 min (245 k-points) and 5.1 min (700 k-points) on 16 vCPUs (Intel Xeon)."]}}